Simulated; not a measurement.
{"formula": "C7H6ClFN2S", "space_group": "P-1", "property": "orbital make-up of the electronic states", "method": {"name": "r²SCAN+rVV10, with Löwdin's projections of the states", "program": "our DFT code", "known_error": "In our tests on 61 crystals, our DFT code and VASP agreed within 0.05 eV on a centre and 1 point on a share nine times in ten, but another choice of orbitals often changes a share by 10 to 60% of itself, and typically moves a centre by 0.1 eV, or by 0.3 for an early metal's d and 0.7 for a metal's p."}, "notes": ["Our DFT code projects the states on free atoms' orbitals, made orthogonal by Löwdin's method, and our own script averages over energy, so counts and shares are approximate.", "A shell's centre is the mean energy of the middle 80% of its filled states, over all its element's atoms, and its marks are the means around their 10% and 90% points. Its count includes its share of the bonds, so a formally empty shell has one too.", "Energies are from the valence-band top, and states are counted down to −12 eV. A shell may have gaps between its marks, so its centre is a mean and needn't be a level. Weight in a distant band can pull a mark far out, and the centre too.", "The shares of the highest filled and the lowest empty state are means over any states that are degenerate with them. Those within 0.3 eV can differ, since a flatter band nearby can outweigh that state.", "The rest of the states lies in shells that aren't named, such as most elements' outer s, or in no orbital, as between the atoms.", "The remaining notes are on the crystal's structure and ground state.", "In a crystal of molecules, the gap in r²SCAN+rVV10 was typically 35 to 45% narrower than by G₀W₀ in our tests."], "caution": "Some of these results are doubtful; see the notes after them.", "structure": {"cell": {"a": 5.339, "b": 8.38, "c": 9.471, "alpha": 104.18, "beta": 95.66, "gamma": 93.76}, "sites": [["C", "2i", 0.074, 0.446, 0.2493], ["C", "2i", 0.0883, 0.7877, 0.0131], ["C", "2i", 0.134, 0.3141, 0.0023], ["C", "2i", 0.1454, 0.6587, 0.7636], ["C", "2i", 0.2142, 0.4323, 0.1317], ["C", "2i", 0.229, 0.7741, 0.8959], ["C", "2i", 0.3731, 0.7691, 0.5905], ["H", "2i", 0.1367, 0.5373, 0.3513], ["H", "2i", 0.1212, 0.9217, 0.6865], ["H", "2i", 0.3285, 1.0094, 0.5896], ["H", "2i", 0.348, 0.5287, 0.6005], ["H", "2i", 0.3855, 0.5127, 0.1401], ["H", "2i", 0.4039, 0.8519, 0.9078], ["N", "2i", 0.2694, 0.9109, 0.6273], ["N", "2i", 0.2913, 0.6433, 0.6451], ["S", "2i", 0.3967, 0.2553, 0.5232], ["Cl", "2i", 0.1965, 0.9245, 0.1794], ["F", "2i", 0.2703, 0.2985, 0.8887]], "relaxed_in": "r²SCAN+rVV10", "starting_structure": "a measured one from the Crystallography Open Database"}, "values": {"filled_shells": {"C 2p": {"electrons_per_atom": 2.6, "centre_eV": -5.5, "lower_mark_eV": -10.1, "upper_mark_eV": -1.3}, "H 1s": {"electrons_per_atom": 0.6, "centre_eV": -7.01, "lower_mark_eV": -10.5, "upper_mark_eV": -3.9}, "N 2p": {"electrons_per_atom": 3.9, "centre_eV": -5.87, "lower_mark_eV": -10.3, "upper_mark_eV": -0.7}, "S 3p": {"electrons_per_atom": 4.4, "centre_eV": -1.12, "lower_mark_eV": -4.5, "upper_mark_eV": -0.1}, "Cl 3p": {"electrons_per_atom": 5.0, "centre_eV": -3.74, "lower_mark_eV": -7.0, "upper_mark_eV": -1.9}, "F 2p": {"electrons_per_atom": 5.2, "centre_eV": -6.4, "lower_mark_eV": -9.4, "upper_mark_eV": -3.7}}, "shares_within_0.3_eV_of_the_valence_band_top_percent": {"S 3p": 69, "N 2p": 14, "C 2p": 12, "Cl 3p": 2, "F 2p": 1, "H 1s": 1, "the rest": 2}, "shares_within_0.3_eV_of_the_conduction_band_bottom_percent": {"C 2p": 84, "S 3p": 3, "N 2p": 2, "Cl 3p": 1, "H 1s": 1, "F 2p": 1, "the rest": 8}, "shares_of_the_highest_filled_state_percent": {"S 3p": 85, "N 2p": 10, "C 2p": 2, "H 1s": 1, "the rest": 1}, "shares_of_the_lowest_empty_state_percent": {"C 2p": 85, "N 2p": 3, "S 3p": 2, "H 1s": 1, "Cl 3p": 1, "the rest": 8}}, "ground_state": {"method": "r²SCAN+rVV10", "program": "our DFT code", "energy_above_hull_meV_per_atom": 280, "magnetic_order": "none"}, "notes_on_the_results": {"notes": ["What a shell has below the lowest energy that is counted, as in the 2s bands of N, O and F, is left out, so its count can be short. That limit may run through a band here, so the marks and centres of C 2p, H 1s and N 2p may depend on it."]}, "run_times": {"this_property": ["Our DFT code, r²SCAN+rVV10 single point with density of states (36 atoms, 45 k-points, 462-point k-mesh for the density of states): 62 s on 16 vCPUs (AMD EPYC)."]}}